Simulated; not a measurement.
{"material": "amorphous Si₆₉H₂₀N₁₁ at 2.355 g/cm³", "nominal_atomic_percent": {"H": 20.0, "N": 11.0, "Si": 69.0}, "how_its_cells_were_made": "Learned potentials (NEPs) cooled 6 melts of about 116 atoms (starting temperature 2700 to 3100 K) at 5.8 to 27 K/ps, at the stated density. Of several coolings of each, the amorphous one of lowest energy was annealed by the learned potential PET-MAD. The amorphous ones were 6 from NEP89. VASP, in r²SCAN+rVV10 without spin, then relaxed each glass's atoms at 0 K. Springs hindered gas molecules from forming while it was hot. The density is an input. So fast a quench leaves far more dangling bonds than a real film has, and the composition may really crystallise or unmix.", "cell": "Number 6 of 6. One cell's values scatter about the glass's.", "atoms_in_the_cell": {"H": 23, "N": 13, "Si": 80}, "structure": {"method": "A learned potential's quench, last relaxed in r²SCAN+rVV10 by our DFT code.", "cubic_cell_side_angstrom": 12.002, "positions_angstrom": {"H": [[5.45, 0.45, 4.18], [7.21, 4.91, 1.11], [11.67, 2.8, 4.64], [11.67, 2.14, 8.78], [0.97, 5.7, 11.99], [10.86, 3.55, 6.76], [7.58, 11.25, 9.08], [8.98, 7.54, 3.27], [3.41, 0.28, 0.5], [0.79, 1.95, 2.34], [7.98, 0.02, 6.33], [8.98, 6.77, 1.06], [10.63, 9.7, 3.48], [9.28, 9.98, 5.03], [4.74, 5.03, 11.03], [3.02, 9.07, 7.03], [5.2, 11.51, 1.95], [9.91, 4.52, 0.11], [1.51, 4.84, 5.37], [7.79, 5.39, 7.61], [4.3, 8.36, 4.16], [8.42, 3.36, 7.76], [9.09, 4.13, 1.89]], "N": [[10.55, 11.47, 6.41], [7.34, 1.86, 9.72], [1.55, 11.93, 9.29], [3.7, 11.62, 7.39], [11.62, 2.78, 0.19], [0.32, 4.43, 2.38], [9.4, 0.98, 8.3], [9.83, 3.22, 9.96], [10.95, 0.71, 10.54], [10.33, 2.09, 2.52], [9.24, 2.06, 5.59], [8.72, 2.15, 0.14], [0.95, 11.51, 0.02]], "Si": [[4.89, 2.03, 11.54], [8.12, 11.67, 2.67], [3.12, 10.36, 6.3], [2.06, 4.25, 2.72], [10.28, 2.16, 11.26], [10.58, 6.84, 10.63], [2.73, 9.14, 0.89], [2.48, 0.58, 3.31], [1.87, 5.93, 10.81], [10.41, 6.7, 6.45], [1.54, 10.95, 4.72], [2.04, 3.82, 9.83], [3.9, 9.96, 10.9], [7.3, 5.03, 10.82], [3.8, 5.66, 7.22], [10.4, 0.47, 3.19], [0.45, 3.23, 8.18], [8.96, 10.28, 11.06], [9.29, 0.65, 6.62], [5.76, 2.23, 6.34], [5.46, 11.72, 11.33], [0.68, 0.55, 10.68], [1.41, 9.59, 2.83], [4.58, 11.61, 3.3], [6.55, 0.32, 9.34], [2.24, 11.64, 1.16], [6.55, 8.38, 1.31], [7.2, 10.65, 0.62], [4.71, 6.82, 1.69], [6.67, 5.31, 8.61], [1.87, 10.21, 9.55], [0.45, 7.08, 9.35], [1.04, 7.48, 3.66], [7.2, 2.66, 11.27], [11.72, 2.87, 1.9], [0.8, 9.77, 11.63], [8.82, 8.19, 9.98], [2.34, 2.63, 4.48], [11.48, 5.94, 2.73], [9.06, 8.34, 7.61], [6.55, 6.78, 5.02], [6.32, 10.27, 5.98], [5.02, 7.99, 10.35], [3.87, 2.45, 9.41], [10.64, 9.4, 0.47], [8.74, 2.45, 8.86], [2.6, 0.78, 8.14], [0.52, 7.71, 5.94], [11.29, 10.49, 2.37], [7.63, 4.88, 4.28], [9.97, 11.76, 9.45], [9.91, 5.41, 4.48], [4.03, 6.27, 11.52], [1.56, 5.73, 6.58], [7.06, 7.32, 11.26], [11.7, 0.17, 5.31], [11.72, 5.39, 7.92], [1.27, 2.54, 11.57], [4.48, 5.67, 5.02], [4.56, 9.76, 4.61], [0.63, 9.0, 7.94], [10.6, 10.26, 7.71], [6.24, 4.97, 2.26], [4.51, 3.31, 4.73], [5.15, 2.87, 2.54], [10.47, 3.3, 5.35], [9.56, 4.78, 10.7], [7.11, 1.71, 2.97], [1.22, 1.83, 6.43], [3.18, 2.79, 1.09], [10.43, 7.11, 0.92], [8.84, 2.66, 1.81], [5.07, 3.78, 7.93], [3.05, 6.31, 3.3], [7.58, 8.07, 3.37], [5.4, 0.07, 7.25], [7.64, 2.61, 5.05], [5.27, 7.17, 8.25], [7.95, 10.13, 4.38], [6.81, 8.22, 6.87]]}}, "density": {"method": "It's an input.", "g_per_cm3": 2.36}, "pressure": {"method": "The static pressure at that density, in r²SCAN+rVV10 by our DFT code.", "known_error": "It was within 1.5 GPa of VASP's in 19 films. It depends on the quench, and isn't a prediction of a deposited film's stress.", "gpa": 2.2}, "thermal_conductivity": {"method": "Calculated by the harmonic theory of Allen and Feldman, in r²SCAN+rVV10 without spin, by our plane-wave PAW DFT code. That relaxed the cell's atoms again at its volume, to 0.003 eV/Å, and found its force constants by perturbation theory, at 500 eV and the k-point (¼, ¼, ¼). They were interpolated to 4×4×4 wavevectors, with the long-ranged forces of the Born charges. A mode's diffusivity sums its couplings to the others by the heat flux, and we gave that sum's delta function a Gaussian's standard deviation of 1.2 meV, which is four spacings of the lower half of the modes. The modes have Bose–Einstein statistics, and the structure is frozen at every temperature. Anharmonicity, the long free paths of sound waves, any electrons' heat and a film's interfaces are left out.", "known_error": "It failed its check, and can read far too low. For 17 films of silicon nitride, silicon and carbon at room temperature, it gave a median 0.7 of the measured value, and 0.4 to 1.0 for eight in ten. It told them apart no better than one constant does. Hydrogenated silicon came out at a third of the measured value, and a bulk diamond-like carbon at under a tenth. Three carbon films read 0.8 to 1.5 at room temperature, and 0.4 to 0.9 at 100 K.", "cautions": ["Some of these results are doubtful; see the notes after them."], "at_300_k_w_per_m_k": 0.668, "along_x_y_and_z_at_300_k_w_per_m_k": [0.694, 0.641, 0.67], "by_temperature_w_per_m_k": {"100 K": 0.388, "150 K": 0.515, "200 K": 0.591, "250 K": 0.638, "300 K": 0.668, "400 K": 0.703, "500 K": 0.721, "600 K": 0.732}, "notes_on_the_results": {"cautions": ["In this cell, halving or doubling the Gaussian changes the value at 100 K by 14%."]}}, "dielectric_response": {"method": "Perturbation theory in r²SCAN+rVV10 by our DFT code, on a shifted 2×2×2 mesh, with the ions' part from the harmonic modes at Γ. One soft mode can dominate that part in a cell.", "known_error": "These weren't checked against measurements, and defect levels in a quenched cell's gap can inflate them. In 16 cells the electronic constant was a median 7% above that of a method in VASP, and the static one 11%.", "electronic_dielectric_constant": 12.5, "static_dielectric_constant": 15.3, "mean_born_charges_e": {"H": -0.68, "N": -3.38, "Si": 0.75}}, "run_times": ["r²SCAN+rVV10 relaxation, perturbation theory with a field and Allen–Feldman sums in our DFT code (116 atoms): 1,709 s on 16 vCPUs (AMD EPYC)."]}